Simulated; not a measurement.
{"formula": "Ni9CuSn2", "space_group": "P4/mmm", "property": "relaxed structure and formation energy", "method": {"name": "r²SCAN", "program": "dft", "known_error": "On magnetic metals in our tests, it missed measured formation enthalpies by 0.08 eV per atom and volumes by 2% on average. Its competing phases and elements may have used any of our builds. Put on one zero, their energies agreed within 0.13 meV per atom in nine of ten, but about one magnetic run in fifty ended in another state."}, "notes": ["A learned potential took the relaxation's first steps, and DFT finished it. No distortion of lower symmetry was looked for, except any that an order of spins or orbitals brings, so the crystal may be unstable against one.", "The values with spin–orbit coupling rest on a further run, with no atom moved and the spins started along c. All the others leave it out.", "The hull is built from a list of measured and predicted phases of these elements, in the same method. Most of those were relaxed by a learned potential and then loosely by DFT, which in a few left the potential's cell as it was.", "In our tests the cohesive energies of 22 transition metals missed by 0.4 eV per atom on average, and a compound carries its elements' errors in proportion.", "The states at the Fermi level are averaged over about 0.1 eV.", "A label such as Ni1 counts that element's sites, in the structure's order.", "The formation energy is relative to ferromagnetic fcc Ni, fcc Cu and grey Sn.", "Our list of phases has no other structure of this formula, so none was compared.", "r²SCAN puts grey tin, the reference for Sn, about 0.1 eV per atom too far below white tin, the metal (against the real difference in Mehl et al., arXiv:2010.07168). So a metal's formation energy can be about 0.1 eV too high for each Sn atom, as our fit to measured intermetallics also finds, with a wide scatter. That changes its energy above the hull only where elemental Sn is a competing phase.", "r²SCAN can give a metal moments that are too large, or that the real one lacks, and can choose the wrong order."], "caution": "Some of these results are doubtful; see the notes after them.", "values": {"formation_energy_eV_per_atom": -0.044, "energy_above_hull_meV_per_atom": 45, "cohesive_energy_eV_per_atom": 4.4, "band_gap_eV": 0.0, "states_at_fermi_level_per_eV_per_atom": 0.84, "unenhanced_sommerfeld_coefficient_mJ_per_K2_per_mol_of_atoms": 1.98, "density_g_per_cm3": 9.59, "volume_Å3_per_atom": 11.96, "magnetic_order": "ferromagnetic", "kind_of_order_is_decided_in_this_method": false, "net_moment_μB_per_formula_unit": 2.81, "formation_energy_with_spin_orbit_eV_per_atom": -0.044, "band_gap_with_spin_orbit_eV": 0.0, "states_at_fermi_level_with_spin_orbit_per_eV_per_atom": 0.85, "dimensions_of_bonding": 3, "is_polar": false, "nearest_neighbours_Å": {"Ni–Cu": 2.46, "Ni–Ni": 2.46, "Ni–Sn": 2.58}, "neighbours": {"Ni1": "8 Ni at 2.46 Å and 4 Cu at 2.58 Å [cuboctahedron]", "Ni2": "8 Ni (4 at 2.58 and 4 at 2.59 Å) and 4 Sn at 2.62 Å [cuboctahedron]", "Ni3": "4 Sn at 2.58 Å and 8 Ni (4 at 2.59 and 4 at 2.63 Å) [cuboctahedron]", "Ni4": "8 Ni (2 at 2.46, 4 at 2.58 and 2 at 2.63 Å), 2 Cu at 2.46 Å and 2 Sn at 2.60 Å [cuboctahedron]", "Cu": "12 Ni (8 at 2.46 and 4 at 2.58 Å) [cuboctahedron]", "Sn": "12 Ni (4 at 2.58, 4 at 2.60 and 4 at 2.62 Å) [cuboctahedron]"}, "shortest_distances_of_other_pairs_Å": {"Cu–Sn": 3.49, "Cu–Cu": 3.65, "Sn–Sn": 3.65}, "lowest_mixture_of_other_formulas": [{"formula": "Ni", "share_of_atoms": 0.5}, {"formula": "Ni3Sn2", "space_group": "Pnma", "share_of_atoms": 0.417, "formation_energy_eV_per_atom": -0.215, "structure_is_from": "the Materials Project"}, {"formula": "Cu", "share_of_atoms": 0.083}], "energy_above_that_mixture_meV_per_atom": 45}, "structure": {"cell": {"a": 3.654, "c": 10.75}, "sites": [["Ni", "1a", 0, 0, 0], ["Ni", "2e", 0, 0.5, 0.5], ["Ni", "2g", 0, 0, 0.3289], ["Ni", "4i", 0, 0.5, 0.1528], ["Cu", "1c", 0.5, 0.5, 0], ["Sn", "2h", 0.5, 0.5, 0.3248]], "relaxed_in": "r²SCAN", "before_relaxation": {"source": "a calculated one from the Alexandria database", "space_group": "P4/mmm", "cell": {"a": 3.694, "c": 10.888}, "sites": [["Ni", "1a", 0, 0, 0], ["Ni", "2e", 0, 0.5, 0.5], ["Ni", "2g", 0, 0, 0.3287], ["Ni", "4i", 0, 0.5, 0.1536], ["Cu", "1c", 0.5, 0.5, 0], ["Sn", "2h", 0.5, 0.5, 0.3252]]}}, "notes_on_the_results": {"notes": ["The relaxed crystal is itself among the listed phases, one from Alexandria.", "The magnetic order is undecided, since the lowest states are too close to rank with confidence."]}, "run_times": {"relaxation_and_ground_state": ["The learned potential PET-OMat, first guess at the structure, which DFT may not use (12 atoms): 8 s on 4 vCPUs (AMD EPYC).", "r²SCAN single point, 8 runs (12 atoms): from 20 s (324 k-points, light settings) to 82 s (324 k-points, spin-polarised, light settings) on 4 vCPUs (Intel Xeon), summing to 6.4 min.", "r²SCAN single point, 11 runs (spin-polarised): from 11 s (24 atoms, 162 k-points, light settings) to 3.9 min (24 atoms, 192 k-points, light settings) on 16 vCPUs, summing to 13 min.", "r²SCAN relaxation (12 atoms, 256 k-points, spin-polarised, 5 steps): 23 s on 16 vCPUs (Intel Xeon).", "r²SCAN single point, 3 runs (24 atoms, spin-polarised, light settings): from 2.9 min to 21 min (both of those: 200 k-points) on 16 vCPUs, summing to 40 min.", "r²SCAN single point, with its SCF unconverged (24 atoms, 200 k-points, spin-polarised, light settings): 5.3 min on 16 vCPUs (Intel Xeon).", "r²SCAN single point with band energies (12 atoms, 784 k-points, bands at 156 k-points, spin-polarised): 23 s on 16 vCPUs (AMD EPYC).", "r²SCAN single point with density of states (12 atoms, 128 k-points, 1,024-point k-mesh for the density of states, spin-polarised): 30 s on 16 vCPUs (Intel Xeon).", "r²SCAN+SOC single point with density of states (12 atoms, 128 k-points, 1,024-point k-mesh for the density of states): 36 s on 16 vCPUs (AMD EPYC).", "Together these used 17 vCPU-hours."]}}